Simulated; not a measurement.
{"formula": "KCoIO6", "space_group": "P312", "property": "refractive index and optical absorption", "method": {"name": "r²SCAN by independent particles, moved to HSE06's gap, without excitons, local fields, phonons or spin–orbit coupling", "program": "dft", "known_error": "We have no test on magnets, and in our tests on 54 other crystals with direct gaps over 1.2 eV, it missed the refractive index measured below the gap by 3% on average."}, "notes": ["The onsets share the error of HSE06's gap. In our tests on 44 magnetic insulators of 3d metals, HSE06 missed the measured gap, mostly an edge of absorption, by 0.7 eV on average, and was usually too wide.", "The remaining notes are on the crystal's structure and ground state.", "r²SCAN can choose the wrong magnetic order, or give one to a crystal that really has none."], "caution": "Some of these results are doubtful; see the notes after them.", "structure": {"cell": {"a": 4.974, "c": 6.058}, "sites": [["K", "1a", 0, 0, 0], ["Co", "1d", "1/3", "2/3", 0.5], ["I", "1f", "2/3", "1/3", 0.5], ["O", "6l", 0.0037, 0.3826, 0.6753]], "relaxed_in": "r²SCAN", "starting_structure": "a calculated one from the Open Quantum Materials Database"}, "values": {"refractive_index_at_long_wavelengths": 1.95, "electronic_permittivity": 3.81, "refractive_index_at_589_nm": 2.03, "refractive_index_at_589_nm_by_polarisation": {"across c": 2.11, "along c": 1.85}, "birefringence_at_long_wavelengths": 0.219, "birefringence_at_589_nm": 0.266, "abbe_number": 16, "onset_of_direct_absorption_at_1_per_μm_eV": 3.12, "onset_above_band_gap_eV": 0.01, "onset_of_direct_absorption_at_10_per_μm_eV": 3.47, "direct_absorption_at_589_nm_per_μm": 0, "efficiency_of_an_ideal_solar_cell_0.5_μm_thick_by_direct_absorption_percent": 3.1}, "ground_state": {"method": "r²SCAN", "program": "dft", "energy_above_hull_meV_per_atom": 15, "magnetic_order": "antiferromagnetic"}, "notes_on_the_results": {"notes": ["Every transition is moved up by 2.19 eV, which makes the least direct gap 3.12 eV, as in HSE06. That is also its band gap, to within 0.02 eV.", "The transition across r²SCAN's least direct gap is forbidden or nearly so: its Kane energy 2|p|²/m is under 0.01 eV. No transition at that point up to 3.0 eV higher has a mean Kane energy of 1 eV.", "Some polarisation reaches 1 per μm at 3.12 eV, and at 4.01 eV all of them do, a spread of 0.89 eV. By axis, it is first reached at 3.12 eV across c and 4.00 eV along c. In between, the strongest absorption falls back to 1.3 per μm, at 3.71 eV.", "Up to 10 eV, the mean ε₂, smoothed by 0.1 eV, has 6 peaks, of which the lowest in energy and the most prominent are 0.71 at 3.5 eV, 4.1 at 5.6 eV, 4.3 at 6.2 eV and 4.1 at 7.9 eV.", "Sunlight (AM1.5G) offers 1.3 mA/cm² above the band gap of 3.11 eV, of which a film 500 nm thick on a mirror, with no reflection at its front, absorbs 1.2. With only the radiative loss of a perfect absorber with that gap, a film's efficiency would be 3.1%. That is as uncertain as the absorption near the edge.", "The shift exceeds the gap that it corrects, so the strength of the absorption near the edge is uncertain. Where that absorption is strong, the index is uncertain too, even at long wavelengths. In a magnet one shift for all transitions is crude, and those within an ion's own shell, which colour many such crystals, are missing. Its magnetic order, with its orbitals, has less symmetry than the given structure, and so adds to any difference between polarisations. Domains, or warmth, would average that part out. If p, d or f levels of I form a band edge, spin–orbit coupling mixes them, which can brighten a weak or forbidden transition, though not one that parity forbids, and can shrink the spread between polarisations.", "The order of its spins splits polarisations that the given structure makes alike, so the spread of the onsets is unsure, and the birefringence may owe something to that order.", "The remaining notes are on the crystal's structure and ground state.", "In its magnetic order, a distortion strains the crystal by up to 0.6% and shifts atoms by up to 0.06 Å, which is averaged out in the structure that is given.", "Without a U, the gap in r²SCAN of a compound with moments on an open d shell can be several times too narrow."]}, "run_times": {"this_property": ["HSE06 single point with band energies (36 atoms, 18 k-points, bands at 5 k-points, spin-polarised): 3.3 min on 32 vCPUs (Intel Xeon).", "r²SCAN single point with independent-particle optics (36 atoms, 72 k-points, 36-point k-mesh for the optics, 288 bands, k·p interpolation between the k-points, spin-polarised): 3.5 min on 16 vCPUs (Intel Xeon).", "r²SCAN single point with independent-particle optics (36 atoms, 72 k-points, 1 k-point for the optics, 67 empty bands, spin-polarised): 5.2 min on 16 vCPUs (Intel Xeon).", "Together these used 4.1 vCPU-hours."]}}